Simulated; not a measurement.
{"title": "Electromigration barriers: the Al vacancy on Al3Nb(112)", "crystal": {"formula": "Al3Nb", "structure": "D022", "space group": "I4/mmm (139)", "r²SCAN conventional cell's edges in Å, and its angles": [3.834, 3.834, 8.579, 90.0, 90.0, 90.0]}, "face": "An ideal cut, bare and relaxed, with no search for a reconstruction or segregation. It has Al and Nb outermost. Of the 5 densest lattice planes that were compared, this has the lowest r²SCAN surface energy, as the mean of a cut's two sides.", "method": "Plane-wave PAW DFT, in a periodic slab of 80 atoms, 9.4 Å thick, with its lowest layers held, about 15 Å of vacuum and a dipole correction, at the perfect crystal's lattice at 0 K, with no spin–orbit coupling or zero-point energy. The learned potential PET-MAD proposed the starting structures, and gives none of the values. Structures and vibrations are r²SCAN's, without spin, with 0.25 eV of Gaussian smearing and k-points about 0.19 Å⁻¹ apart. Energies are single points on an interpolated mesh that is twice as fine, extrapolated from 0.15 eV of smearing to none, each with a search for lower electronic and magnetic states at 0.29 Å⁻¹. PBEsol and RPBE take those structures, scaled to their own volumes of the crystal. The smooth cutoff's middle is 360 eV in r²SCAN and 360 eV in the others. The vibrations of the saddle of hop 3 were run separately, in 4 minutes on an H100, and aren't among its listed runs.", "lab_check": "This method missed its lab check. The main method differed from 11 measured barriers of a metal's own adatom, on faces of Al, Cu, Ir, Rh and W, by 22% on average (9 too high), and gave no value for 1 more. Our limit for passing is 20%. Vacancies, formation energies and compounds' faces are unchecked.", "our_tests": "In r²SCAN, on pure metals, larger slabs moved 47 defects' easiest barriers on average by 5% of their mean size (0.29 eV at most, and 8 by over 10%), their formation energies by 10% (0.22 eV, and 22), and 39 activation energies by 4% (0.28 eV, and 7). Denser k-points moved barriers and activation energies by under 1% on average, and δD's prefactor by up to twofold. Compounds' faces weren't tested so. A search can miss a lower form or route. ", "about": "As this defect travels it carries 1 Al atom the other way. A migration barrier is the highest saddle of the lowest route found on which the defect advances without end, over the lowest form that has the same atoms, which needn't lie on that route. How much it carries depends on its number too, so the activation energy adds its formation energy, with atoms taken from or given to the bulk. That is an effective energy at 300 °C, with the chemical potentials that the bulk's single defects set at the exact composition. δD is its number per area in equilibrium, with its vibrations' entropy, times its diffusion coefficient and an atom's volume, on a terrace with no steps or thermal expansion. Neither δD nor the activation energy is given where it forms for under 0.15 eV in this slab, since a face with so cheap a defect wouldn't stay as it was cut. Rates are from classical harmonic transition-state theory, with the forms in equilibrium with each other, and are poor for barriers under about 0.15 eV. All methods use r²SCAN's vibrations of all the free atoms, in which any mode under 0.8 THz counts as that, but for a saddle's unstable one. Diffusion is that of a walk on the listed hops. A hop with no prefactor of its own takes that of r²SCAN's limiting one, and a form with no vibrations of its own takes the entropy of r²SCAN's lowest. The walk's count of parallel paths can be threefold off. The temperatures stand for a working chip, an accelerated test and the hottest step in making its wiring, at zero pressure. The current's force isn't calculated here. Lengths are in Å, volumes in Å³, charges in e and moments in μB. Bader charges are rough, and are left out where the program found their basins unstable. In r²SCAN the Al vacancy on (112) rests at 0 K as Nb vacancy and Nb on Al's site, which is 0.46 eV lower, and its barrier counts from there.", "search": {"about": "The potential tried hops of near atoms of either element into an empty site, and of two in a chain where one alone fell back. The defect had to stay within about 5 Å across, with at most three further misplaced atoms or empty sites, and no deeper than 1.6 Å. It sought no saddle over 7 eV. r²SCAN screened the likely hops by single points, and refined the lowest routes by climbing-image elastic bands.", "on the potential": {"forms": 17, "elastic bands": 83}, "in r²SCAN": {"single points": 26, "relaxations": 3, "elastic bands": 4}}, "supercell": [[10.1489, 5.4228, 0.0], [0.0, 10.8457, 0.0], [0.0, 0.0, 24.0]], "top layers of the clean face, in r²SCAN": {"Al": {"mean Bader charge": 0.09}, "Nb": {"mean Bader charge": -0.45}}, "forms, with energies over each method's lowest": [{"form": 1, "energy, eV": {"r²SCAN": 0.0, "PBEsol": 0.0, "RPBE": 0.0}, "in r²SCAN": {"parts": [{"part": "Nb vacancy", "site's depth under the top": 0.3, "neighbours": {"Al": "1 at 2.41, 1 at 2.75, 3 at 2.86, 1 at 2.96, 1 at 3.01, 1 at 3.03", "Nb": "1 at 2.59"}, "neighbours in the perfect cell": {"Al": "1 at 2.65, 2 at 2.72, 4 at 2.80, 2 at 2.91"}, "neighbours' mean Bader charges": {"Al": -0.01, "Nb": 0.08}}, {"part": "Nb on Al's site", "site's depth under the top": 0.0, "neighbours": {"Nb": "2 at 2.73", "Al": "1 at 2.73, 1 at 2.82, 2 at 2.85, 1 at 2.97, 1 at 3.02"}, "Bader charge": 0.08}], "the parts' distances from each other, from an antisite's lattice site": [2.72], "structure": {"elements, in order": "Al24Nb8Al35Nb12", "positions": [[4.3537, 2.7114, 6.5], [1.8165, 1.3557, 6.5], [1.8165, 4.0671, 6.5], [0.7281, 10.8457, 8.7919], [3.2653, 4.0671, 8.7919], [3.2653, 12.2014, 8.7919], [4.3537, 8.1343, 6.5], [1.8165, 6.7786, 6.5], [1.8165, 9.49, 6.5], [0.7281, 5.4228, 8.7919], [3.2653, 9.49, 8.7919], [3.2653, 6.7786, 8.7919], [9.4281, 8.1343, 6.5], [6.8909, 6.7786, 6.5], [6.8909, 9.49, 6.5], [5.8025, 5.4228, 8.7919], [8.3397, 9.49, 8.7919], [8.3397, 6.7786, 8.7919], [9.4281, 13.5571, 6.5], [6.8909, 12.2014, 6.5], [6.8909, 4.0671, 6.5], [5.8025, 10.8457, 8.7919], [8.3397, 14.9128, 8.7919], [8.3397, 12.2014, 8.7919], [4.3537, 10.8457, 6.5], [0.7281, 2.7114, 8.7919], [4.3537, 5.4228, 6.5], [0.7281, 8.1343, 8.7919], [9.4281, 5.4228, 6.5], [5.8025, 8.1343, 8.7919], [9.4281, 10.8457, 6.5], [5.8025, 13.5571, 8.7919], [2.1515, 2.7096, 11.0849], [4.6969, 12.1979, 11.0988], [4.6908, 4.0614, 11.0811], [3.574, 10.8345, 13.3929], [1.0642, 4.0702, 13.3791], [1.104, 1.3432, 13.3539], [2.6471, 12.1651, 15.797], [2.5435, 4.0486, 15.8568], [2.1583, 8.1275, 11.0904], [4.7043, 6.7763, 11.0997], [4.7013, 9.4907, 11.1021], [3.58, 5.4047, 13.3681], [1.0843, 9.4459, 13.3857], [1.0648, 6.7262, 13.3755], [0.2951, 8.1165, 15.6313], [2.5862, 6.6843, 15.6978], [2.6483, 9.4866, 15.7526], [7.2215, 8.1324, 11.0937], [9.7564, 6.7777, 11.0929], [9.7725, 9.496, 11.0811], [8.7667, 5.4491, 13.5846], [6.1301, 9.4898, 13.4274], [6.1483, 6.7715, 13.4142], [5.0931, 8.1215, 15.8575], [7.5601, 6.7706, 15.7579], [7.6308, 9.4734, 15.7859], [7.2289, 13.5682, 11.1077], [9.771, 12.2103, 11.0883], [9.7593, 14.9263, 11.1095], [8.6191, 10.8716, 13.3673], [6.094, 4.0743, 13.3506], [6.1057, 12.2075, 13.4054], [5.0821, 13.5388, 15.866], [7.5736, 12.119, 15.6875], [7.4575, 4.0797, 15.5956], [2.1459, 10.8427, 11.1117], [3.5787, 2.6933, 13.3895], [10.258, 8.0065, 15.5763], [2.1582, 5.4175, 11.0812], [3.5951, 8.1272, 13.3885], [10.1019, 10.7275, 15.5499], [7.2516, 5.4238, 11.1103], [8.6782, 8.1605, 13.3552], [5.0242, 5.4041, 15.5703], [7.2303, 10.8559, 11.0864], [8.6746, 13.5798, 13.4448], [5.0274, 10.8304, 15.5861]]}}}, {"form": 2, "energy, eV": {"r²SCAN": 0.46, "PBEsol": 0.51, "RPBE": 0.47}, "in r²SCAN": {"parts": [{"part": "Al vacancy", "site's depth under the top": 0.2}]}}, {"form": 3, "energy, eV": {"r²SCAN": 0.48, "PBEsol": 0.58, "RPBE": 0.52}, "in r²SCAN": {"parts": [{"part": "Al vacancy", "site's depth under the top": 0.0}]}}], "hops, with energies likewise": [{"hop": 1, "from form": 2, "to form": 2, "moves": ["Al goes 2.5 Å, from Al's site to Al's site"], "saddle, eV": {"r²SCAN": 0.95, "PBEsol": 0.94, "RPBE": 0.89}}, {"hop": 2, "from form": 2, "to form": 2, "moves": ["Al goes 2.7 Å, from Al's site to Al's site"], "saddle, eV": {"r²SCAN": 1.29, "PBEsol": 1.29, "RPBE": 1.22}, "r²SCAN Vineyard prefactor from form 1, THz": 8.4}, {"hop": 3, "from form": 3, "to form": 2, "moves": ["Al goes 2.98 Å, from Al's site to Al's site"], "saddle, eV": {"PBEsol": 1.38, "RPBE": 1.26}, "r²SCAN Vineyard prefactor from form 1, THz": 3.8}, {"hop": 4, "from form": 2, "to form": 3, "moves": ["Al goes 3.1 Å, from Al's site to Al's site"], "saddle, eV": {"r²SCAN": 1.73, "PBEsol": 1.65, "RPBE": 1.56}, "r²SCAN Vineyard prefactor from form 1, THz": 9.8}], "directions": {"along [11-1]": {"the hops in one period of r²SCAN's route, each in some orientation and sense": [4, 3], "limiting hop": {"r²SCAN": 4, "PBEsol": 4, "RPBE": 4}, "migration barrier, eV": {"r²SCAN": 1.73, "PBEsol": 1.65, "RPBE": 1.56, "spread": "0.18 eV, or 11% of their mean size"}, "form 1 isn't on this route, whose barrier from its own lowest form is, in eV": {"r²SCAN": 1.27, "PBEsol": 1.14, "RPBE": 1.09}, "activation energy, with its formation, eV": {"r²SCAN": 3.26, "PBEsol": 3.11, "RPBE": 2.89, "spread": "0.37 eV, or 12% of their mean size"}, "rates": {"r²SCAN unstable mode, i THz": 4.1, "r²SCAN Vineyard prefactor from form 1, in the fixed cell, THz": 9.8, "log10 of the passages over one such saddle each way, per second, over the number of defects in the lowest form": {"100 °C": {"r²SCAN": -10.4, "PBEsol": -9.3, "RPBE": -8.0, "spread": 2.4}, "300 °C": {"r²SCAN": -2.2, "PBEsol": -1.5, "RPBE": -0.7, "spread": 1.5}, "400 °C": {"r²SCAN": 0.0, "PBEsol": 0.6, "RPBE": 1.3, "spread": 1.3}}}, "log10 of the defect's own diffusion coefficient at 300 °C, in cm²/s": {"r²SCAN": -16.8, "PBEsol": -16.1, "RPBE": -15.3}, "log10 of δD, in cm³/s": {"100 °C": {"r²SCAN": -52.8, "PBEsol": -50.8, "RPBE": -47.9, "spread": 4.9}, "300 °C": {"r²SCAN": -37.4, "PBEsol": -36.1, "RPBE": -34.2, "spread": 3.2}, "400 °C": {"r²SCAN": -33.2, "PBEsol": -32.1, "RPBE": -30.4, "spread": 2.8}}, "limiting saddle, in r²SCAN": {"moving atoms": [{"element": "Al", "off the straight line": 0.3, "neighbours": {"Nb": "1 at 2.56, 1 at 2.74", "Al": "1 at 2.58, 1 at 3.19"}}], "structure": {"elements, in order": "Al24Nb8Al35Nb12", "positions": [[4.3537, 2.7114, 6.5], [1.8165, 1.3557, 6.5], [1.8165, 4.0671, 6.5], [0.7281, 10.8457, 8.7919], [3.2653, 4.0671, 8.7919], [3.2653, 12.2014, 8.7919], [4.3537, 8.1343, 6.5], [1.8165, 6.7786, 6.5], [1.8165, 9.49, 6.5], [0.7281, 5.4228, 8.7919], [3.2653, 9.49, 8.7919], [3.2653, 6.7786, 8.7919], [9.4281, 8.1343, 6.5], [6.8909, 6.7786, 6.5], [6.8909, 9.49, 6.5], [5.8025, 5.4228, 8.7919], [8.3397, 9.49, 8.7919], [8.3397, 6.7786, 8.7919], [9.4281, 13.5571, 6.5], [6.8909, 12.2014, 6.5], [6.8909, 4.0671, 6.5], [5.8025, 10.8457, 8.7919], [8.3397, 14.9128, 8.7919], [8.3397, 12.2014, 8.7919], [4.3537, 10.8457, 6.5], [0.7281, 2.7114, 8.7919], [4.3537, 5.4228, 6.5], [0.7281, 8.1343, 8.7919], [9.4281, 5.4228, 6.5], [5.8025, 8.1343, 8.7919], [9.4281, 10.8457, 6.5], [5.8025, 13.5571, 8.7919], [2.1328, 2.7126, 11.0965], [4.6979, 12.1986, 11.1033], [4.6941, 4.0735, 11.0932], [3.585, 10.8872, 13.4406], [1.0229, 4.0618, 13.3595], [1.1028, 1.3711, 13.5408], [-0.0675, 2.7143, 15.8442], [2.3915, 4.1563, 15.61], [2.1501, 8.1413, 11.1093], [4.6919, 6.7827, 11.0956], [4.688, 9.5011, 11.1013], [3.5809, 5.4221, 13.3647], [1.0552, 9.5137, 13.4257], [1.0454, 6.7838, 13.3947], [0.0568, 8.1344, 15.823], [2.5453, 6.7596, 15.6628], [2.5405, 9.682, 15.7007], [7.2194, 8.1277, 11.0978], [9.7875, 6.7713, 11.1299], [9.7577, 9.4906, 11.0783], [8.6577, 5.4175, 13.3673], [6.1314, 9.4695, 13.3909], [6.1098, 6.7518, 13.4074], [5.0875, 8.019, 15.8493], [7.5702, 6.6791, 15.6674], [7.6378, 9.5044, 15.6763], [7.213, 13.5519, 11.1073], [9.7674, 12.1995, 11.0927], [9.7744, 14.9158, 11.0991], [8.6341, 10.8422, 13.3648], [6.1079, 4.0393, 13.424], [6.1049, 12.193, 13.4462], [3.7725, 12.849, 15.9525], [7.6128, 12.1542, 15.6574], [7.6372, 4.0724, 15.6671], [2.1662, 10.8488, 11.0979], [3.592, 2.7426, 13.3184], [10.0524, 5.4102, 15.624], [2.153, 5.4307, 11.071], [3.5918, 8.1431, 13.407], [10.0821, 10.8448, 15.5848], [7.2324, 5.4192, 11.0825], [8.6515, 8.1241, 13.3782], [4.9722, 5.3149, 15.6207], [7.2324, 10.8392, 11.0725], [8.671, 13.5543, 13.3871], [5.1134, 10.6939, 15.6328]]}}}, "across [11-1]": {"the hops in one period of r²SCAN's route, each in some orientation and sense": [2, 1], "limiting hop": {"r²SCAN": 2, "PBEsol": 2, "RPBE": 2}, "migration barrier, eV": {"r²SCAN": 1.29, "PBEsol": 1.29, "RPBE": 1.22, "spread": "0.07 eV, or 5% of their mean size"}, "form 1 isn't on this route, whose barrier from its own lowest form is, in eV": {"r²SCAN": 0.83, "PBEsol": 0.77, "RPBE": 0.75}, "activation energy, with its formation, eV": {"r²SCAN": 2.81, "PBEsol": 2.75, "RPBE": 2.56, "spread": "0.26 eV, or 9% of their mean size"}, "rates": {"r²SCAN unstable mode, i THz": 3.7, "r²SCAN Vineyard prefactor from form 1, in the fixed cell, THz": 8.4, "log10 of the passages over one such saddle each way, per second, over the number of defects in the lowest form": {"100 °C": {"r²SCAN": -4.5, "PBEsol": -4.5, "RPBE": -3.6, "spread": 0.9}, "300 °C": {"r²SCAN": 1.6, "PBEsol": 1.6, "RPBE": 2.2, "spread": 0.6}, "400 °C": {"r²SCAN": 3.3, "PBEsol": 3.3, "RPBE": 3.8, "spread": 0.5}}}, "log10 of the defect's own diffusion coefficient at 300 °C, in cm²/s": {"r²SCAN": -13.2, "PBEsol": -13.2, "RPBE": -12.6}, "log10 of δD, in cm³/s": {"100 °C": {"r²SCAN": -47.0, "PBEsol": -46.2, "RPBE": -43.6, "spread": 3.4}, "300 °C": {"r²SCAN": -33.8, "PBEsol": -33.2, "RPBE": -31.5, "spread": 2.3}, "400 °C": {"r²SCAN": -30.1, "PBEsol": -29.6, "RPBE": -28.2, "spread": 1.9}}, "limiting saddle, in r²SCAN": {"moving atoms": [{"element": "Al", "off the straight line": 0.29, "neighbours": {"Al": "1 at 2.61, 2 at 2.79, 1 at 3.04", "Nb": "1 at 2.67"}}], "structure": {"elements, in order": "Al24Nb8Al35Nb12", "positions": [[4.3537, 2.7114, 6.5], [1.8165, 1.3557, 6.5], [1.8165, 4.0671, 6.5], [0.7281, 10.8457, 8.7919], [3.2653, 4.0671, 8.7919], [3.2653, 12.2014, 8.7919], [4.3537, 8.1343, 6.5], [1.8165, 6.7786, 6.5], [1.8165, 9.49, 6.5], [0.7281, 5.4228, 8.7919], [3.2653, 9.49, 8.7919], [3.2653, 6.7786, 8.7919], [9.4281, 8.1343, 6.5], [6.8909, 6.7786, 6.5], [6.8909, 9.49, 6.5], [5.8025, 5.4228, 8.7919], [8.3397, 9.49, 8.7919], [8.3397, 6.7786, 8.7919], [9.4281, 13.5571, 6.5], [6.8909, 12.2014, 6.5], [6.8909, 4.0671, 6.5], [5.8025, 10.8457, 8.7919], [8.3397, 14.9128, 8.7919], [8.3397, 12.2014, 8.7919], [4.3537, 10.8457, 6.5], [0.7281, 2.7114, 8.7919], [4.3537, 5.4228, 6.5], [0.7281, 8.1343, 8.7919], [9.4281, 5.4228, 6.5], [5.8025, 8.1343, 8.7919], [9.4281, 10.8457, 6.5], [5.8025, 13.5571, 8.7919], [2.1301, 2.7114, 11.0976], [4.6981, 12.1991, 11.0859], [4.6981, 4.0695, 11.0859], [3.5562, 10.8603, 13.397], [1.0624, 4.0652, 13.459], [1.0625, 1.3577, 13.4589], [-0.3487, 2.7114, 15.9869], [2.2338, 2.7114, 15.5949], [2.1464, 8.1343, 11.1036], [4.6881, 6.7749, 11.0987], [4.6881, 9.4937, 11.0987], [3.5561, 5.4082, 13.397], [1.0433, 9.4983, 13.4078], [1.0432, 6.7702, 13.4078], [0.0559, 8.1343, 15.8154], [2.5174, 6.6564, 15.6716], [2.5175, 9.6122, 15.6716], [7.2146, 8.1343, 11.1043], [9.7708, 6.7793, 11.1101], [9.7708, 9.4893, 11.1101], [8.6464, 5.4319, 13.3795], [6.1042, 9.4825, 13.4126], [6.1042, 6.7859, 13.4125], [5.0232, 8.1341, 15.8466], [7.5353, 6.7074, 15.6988], [7.5353, 9.5611, 15.6988], [7.2263, 13.5571, 11.1016], [9.7696, 12.1958, 11.0985], [9.7696, 14.9185, 11.0985], [8.6464, 10.8366, 13.3795], [6.127, 4.094, 13.3852], [6.127, 12.1745, 13.3851], [5.2771, 13.557, 15.6741], [7.6518, 12.1472, 15.7002], [7.6517, 4.1213, 15.7002], [2.1571, 10.8504, 11.0878], [3.6378, 2.7114, 13.3214], [10.0921, 5.4489, 15.6088], [2.1571, 5.4181, 11.0878], [3.5769, 8.1342, 13.3865], [10.0921, 10.8196, 15.6088], [7.2339, 5.4239, 11.0804], [8.645, 8.1343, 13.3843], [4.9987, 5.4264, 15.6031], [7.234, 10.8447, 11.0804], [8.6714, 13.5571, 13.4021], [4.9989, 10.8419, 15.6031]]}}}}, "for reference, copper's vacancy on (111), calculated alike": {"migration barrier, eV": {"r²SCAN": 0.74, "PBEsol": 0.75, "RPBE": 0.63}, "activation energy, with its formation, eV": {"r²SCAN": 1.61, "PBEsol": 1.68, "RPBE": 1.35}}, "doubts": ["Some of these results are doubtful; see the notes after them."], "notes_on_the_results": {"doubts": ["The search found other magnetic states, lower by up to 0.07 eV in r²SCAN. Their energies are used, but their structures weren't relaxed again. r²SCAN tends to overstate metals' magnetism."]}, "run_times": ["r²SCAN relaxation of the crystal, and its stresses in each functional, in the DFT code (4 atoms): 45 s on 16 vCPUs (AMD EPYC).", "r²SCAN relaxation of the clean face in the DFT code (20 atoms): 10 s on 16 vCPUs (AMD EPYC).", "r²SCAN relaxation (80 atoms): 24 s on 16 vCPUs (AMD EPYC).", "r²SCAN single point, with a search for lower electronic states, in the DFT code (80 atoms): 789 s on 16 vCPUs (AMD EPYC).", "PBEsol single point, with a search for lower electronic states, in the DFT code (80 atoms): 116 s on 16 vCPUs (Intel Xeon).", "RPBE single point, with a search for lower electronic states, in the DFT code (80 atoms): 127 s on 16 vCPUs (AMD EPYC).", "r²SCAN vibrations in the DFT code, 4 runs (79 to 80 atoms): 46 to 203 s each on one H200.", "search for forms and paths on a learned potential (79 atoms): 398 s on 16 vCPUs (AMD EPYC).", "r²SCAN single points on proposed structures in the DFT code, 5 runs (79 atoms): 38 to 154 s each on 16 vCPUs (AMD EPYC).", "r²SCAN relaxation, 3 runs (79 atoms): 8 to 10 s each on one H200.", "r²SCAN climbing-image elastic band in the DFT code, 4 runs (79 atoms): 17 to 26 s each on one H200.", "r²SCAN single point, with a search for lower electronic states, in the DFT code, 7 runs (79 atoms): 22 to 40 s each on one H200.", "PBEsol single point, with a search for lower electronic states, in the DFT code, 7 runs (79 atoms): 12 to 16 s each on one H200.", "RPBE single point, with a search for lower electronic states, in the DFT code, 7 runs (79 atoms): 12 to 18 s each on one H200."]}